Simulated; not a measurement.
{"series": "Capture at the levels of B_C–Cl_C in 4H-SiC", "what_changes": "the charge", "about": "These values are gathered from the members' own records, and the series may have further members that aren't given here. A pair of members is compared in the methods that have both. The methods disagree on it if two put it in opposite orders, each by more than any stated margin, and it's otherwise too close to tell if one is within that margin. Signs are counted likewise. A percentage is null where the mean size is within the margin. Agreement between methods doesn't show that they're right.", "quantities": [{"quantity": "the level above the valence band, in eV", "methods_and_checks": ["DFT, in supercells of 120 to 224 sites, with the screened hybrid HSE06, r²SCAN with 1/ε∞ of exact exchange (DD-r²SCAN), the middle-range hybrid HISS and plain r²SCAN. Each has its own band edges and its own curves, along the line between the two charges' minima. A small v is a vacancy. HSE06's levels passed their lab check, missing 55 measured ones, mostly in Si, Ge and GaN, by 0.13 eV on average (10% of the gap), while HISS's and r²SCAN's failed it. HSE06's differences within a host missed by 0.14 eV, nearly their own mean size, its only three in oxides were about 0.4 eV too shallow, and no gate oxide or silicon nitride was checked."], "members": [{"member": "(+2/+1)", "note": "It lies on the hexagonal site of C and the quasi-cubic site of C. Its own record has further notes.", "HSE06": 2.19, "DD-r²SCAN": 2.27, "HISS": 2.48, "r²SCAN": 1.71}, {"member": "(+1/0)", "note": "It lies on the hexagonal site of C and the quasi-cubic site of C. Its own record has further notes.", "HSE06": 2.48, "DD-r²SCAN": 2.67, "HISS": 2.9, "r²SCAN": 2.06}, {"member": "(0/-1)", "note": "It lies on the hexagonal site of C and the quasi-cubic site of C. Its own record has further notes.", "HSE06": 2.87, "DD-r²SCAN": 2.94, "HISS": 3.26, "r²SCAN": 2.39}, {"member": "(-1/-2)", "note": "It lies on the hexagonal site of C and the quasi-cubic site of C. Its own record has further notes. It's outside the gap in r²SCAN.", "HSE06": 3.1, "DD-r²SCAN": 3.28, "HISS": 3.51, "r²SCAN": 2.68}], "agreement": {"margin": 0.03, "all methods": {"on_each_member's_sign": {"agree": 4, "disagree": 0}, "on_each_pair's_order": {"agree": 6, "disagree": 0}}, "DD-r²SCAN against HSE06": {"on_each_member's_sign": {"agree": 4, "disagree": 0}, "on_each_pair's_order": {"agree": 6, "disagree": 0}, "mean_difference": 0.13, "mean_absolute_difference_as_percent_of_the_mean_size": 4.9, "mean_absolute_difference_in_changes_between_members_as_percent_of_their_mean_size": 14.7}, "HISS against HSE06": {"on_each_member's_sign": {"agree": 4, "disagree": 0}, "on_each_pair's_order": {"agree": 6, "disagree": 0}, "mean_difference": 0.377, "mean_absolute_difference_as_percent_of_the_mean_size": 14.2, "mean_absolute_difference_in_changes_between_members_as_percent_of_their_mean_size": 13.1}, "r²SCAN against HSE06": {"on_each_member's_sign": {"agree": 4, "disagree": 0}, "on_each_pair's_order": {"agree": 6, "disagree": 0}, "mean_difference": -0.45, "mean_absolute_difference_as_percent_of_the_mean_size": 16.9, "mean_absolute_difference_in_changes_between_members_as_percent_of_their_mean_size": 7.7}}}, {"quantity": "the mean of the two charges' relaxation energies, in eV", "methods_and_checks": ["DFT, in supercells of 120 to 224 sites, with the screened hybrid HSE06, r²SCAN with 1/ε∞ of exact exchange (DD-r²SCAN), the middle-range hybrid HISS and plain r²SCAN. Each has its own band edges and its own curves, along the line between the two charges' minima. A small v is a vacancy. These missed their lab check: 20 in HSE06, mostly in GaN, were too large by 0.17 eV on average (53% of their mean), as an offset and not a factor, though changes within a host were good to 28%."], "members": [{"member": "(+2/+1)", "note": "It lies on the hexagonal site of C and the quasi-cubic site of C. Its own record has further notes.", "HSE06": 0.49, "DD-r²SCAN": 0.6, "HISS": 0.62, "r²SCAN": 0.5}, {"member": "(+1/0)", "note": "It lies on the hexagonal site of C and the quasi-cubic site of C. Its own record has further notes.", "HSE06": 0.38, "DD-r²SCAN": 0.44, "HISS": 0.49, "r²SCAN": 0.35}, {"member": "(0/-1)", "note": "It lies on the hexagonal site of C and the quasi-cubic site of C. Its own record has further notes.", "HSE06": 0.63, "DD-r²SCAN": 0.72, "HISS": 0.75}, {"member": "(-1/-2)", "note": "It lies on the hexagonal site of C and the quasi-cubic site of C. Its own record has further notes.", "HSE06": 0.44, "DD-r²SCAN": 0.49, "HISS": 0.54, "r²SCAN": 0.4}]}, {"quantity": "the classical barrier to capturing an electron, in eV, where the level is in the gap and the curves give one under 2.5", "methods_and_checks": ["DFT, in supercells of 120 to 224 sites, with the screened hybrid HSE06, r²SCAN with 1/ε∞ of exact exchange (DD-r²SCAN), the middle-range hybrid HISS and plain r²SCAN. Each has its own band edges and its own curves, along the line between the two charges' minima. A small v is a vacancy. These missed their lab check: half of 16 in HSE06 were 0.12 to 2.3 eV where the measured activation energy is under 0.09, so a high one doesn't show that the real capture is slow."], "members": [{"member": "(+2/+1)", "note": "It lies on the hexagonal site of C and the quasi-cubic site of C. Its own record has further notes. HSE06's is not found, as the level stops moving. In HSE06 the carrier moves to other atoms on the way to the conduction band, and the curves follow it."}, {"member": "(+1/0)", "note": "It lies on the hexagonal site of C and the quasi-cubic site of C. Its own record has further notes. HSE06's is not found, as the level stops moving."}, {"member": "(0/-1)", "note": "It lies on the hexagonal site of C and the quasi-cubic site of C. Its own record has further notes.", "HSE06": 0.05, "DD-r²SCAN": 0.0, "HISS": 0.03, "r²SCAN": 0.07}, {"member": "(-1/-2)", "note": "It lies on the hexagonal site of C and the quasi-cubic site of C. Its own record has further notes.", "HSE06": 0.09, "DD-r²SCAN": 0.03, "HISS": 0.06}]}, {"quantity": "the classical barrier to capturing a hole, in eV, where the level is in the gap and the curves give one under 2.5", "methods_and_checks": ["DFT, in supercells of 120 to 224 sites, with the screened hybrid HSE06, r²SCAN with 1/ε∞ of exact exchange (DD-r²SCAN), the middle-range hybrid HISS and plain r²SCAN. Each has its own band edges and its own curves, along the line between the two charges' minima. A small v is a vacancy. These missed their lab check: half of 16 in HSE06 were 0.12 to 2.3 eV where the measured activation energy is under 0.09, so a high one doesn't show that the real capture is slow."], "members": [{"member": "(+2/+1)", "note": "It lies on the hexagonal site of C and the quasi-cubic site of C. Its own record has further notes. HSE06's, DD-r²SCAN's and HISS's rest on an extended curve."}, {"member": "(+1/0)", "note": "It lies on the hexagonal site of C and the quasi-cubic site of C. Its own record has further notes. HSE06's, DD-r²SCAN's, HISS's and r²SCAN's rest on an extended curve."}, {"member": "(0/-1)", "note": "It lies on the hexagonal site of C and the quasi-cubic site of C. Its own record has further notes. HSE06's is over 0.6."}, {"member": "(-1/-2)", "note": "It lies on the hexagonal site of C and the quasi-cubic site of C. Its own record has further notes. HSE06's is over 2.5."}]}]}